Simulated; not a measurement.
{"formula": "Cs2NaAlF6", "space_group": "R-3m", "property": "surface energy and band edges", "of": {"face": "(1 0 -1 1)", "terminations": ["0.5 F (out of 3 F), with F at 0.30 Å beneath it as cut", "2.5 F (out of 3 F), with Cs at 0.27 Å beneath it as cut"]}, "method": {"name": "r²SCAN on a slab, with HSE06 for the band edges that are marked so", "program": "dft", "known_error": "In our tests on ten faces, ionisation energies were on average 0.4 eV off in HSE06 and 0.8 in r²SCAN, and up to 1.1 and 1.7 too low (MgO), and seven faces' affinities 0.3 and 0.4 eV off on average, and up to 0.9 and 1.2; the surface energy is untested."}, "notes": ["The band edges are the crystal's own, and leave out the face's states in the gap, which either side may hold.", "The cut shares one plane's atoms unevenly between the two sides, and a face that ends in a whole plane can have very different values.", "The slab's two sides differ, so its energy and stress are their means, and any pair of numbers is in the order of the terminations.", "The slab is bare and stoichiometric. A learned potential (PET-OMat) chose its cut and starting positions, from which r²SCAN relaxed it, with its middle held. A reconstruction may have been missed.", "The remaining notes are on the crystal's structure and ground state.", "The gap of a halide in r²SCAN is typically 25 to 35% too narrow, by our tests."], "caution": "Some of these results are doubtful; see the notes after them.", "values": {"mean_surface_energy_J_per_m2": 0.57, "ionisation_energy_eV": [7.7, 7.76], "electron_affinity_eV": [-0.28, -0.21], "ionisation_energy_hse06_eV": [8.79, 8.84], "electron_affinity_hse06_eV": [-0.42, -0.36], "filled_surface_states_above_valence_top_eV": 1.2, "empty_surface_states_below_conduction_bottom_eV": 1.01, "mean_tensile_surface_stress_averaged_over_directions_N_per_m": 0.0, "outer_atoms_move_out_from_slab_middle_A": [{"F": -0.09}, {"F": {"least": -0.33, "greatest": -0.13}}]}, "structure": {"cell": {"a": 6.168, "c": 29.746}, "sites": [["Cs", "6c", 0, 0, 0.128], ["Cs", "6c", 0, 0, 0.2808], ["Na", "6c", 0, 0, 0.402], ["Al", "3a", 0, 0, 0], ["Al", "3b", 0, 0, 0.5], ["F", "18h", 0.1368, 0.8632, 0.4635], ["F", "18h", 0.1411, 0.8589, 0.035]], "relaxed_in": "r²SCAN", "starting_structure": "a measured one from the Crystallography Open Database", "slab": {"atoms": 120, "thickness_A": 15.8, "surface_cell": {"a": 10.54, "b": 12.34, "gamma": 73.0}}}, "ground_state": {"method": "r²SCAN", "program": "dft", "energy_above_hull_meV_per_atom": 0, "magnetic_order": "none"}, "notes_on_the_results": {"notes": ["Relaxing moves F atoms by up to 1.6 Å, so the values are of a face that has rearranged, and may no longer end as it was cut.", "The lowest of the face's empty states lies only 0.73 eV under the lower of the two vacuum levels. If it's on that side, it may reach well outside the face.", "The gap is wider than any in our tests, so the band edges may be off by more than in those.", "The cut breaks 25.8 Cs–F (3.07 to 3.32 Å), 4.0 Na–F (2.29 to 2.34 Å) and 2.4 Al–F (1.82 to 1.83 Å) bonds per nm², for the two new faces together.", "Another cut of this face, which the learned potential puts about as low or lower, wasn't calculated to the end or failed a check.", "The remaining notes are on the crystal's structure and ground state.", "Learned potentials relaxed some other structures of this formula and put them higher, and DFT didn't calculate them, so one may still be lower."]}, "run_times": {"this_property": ["The learned potential PET-OMat, first guess at the structure, which DFT may not use (20 atoms): 9 s on 4 vCPUs (Intel Xeon).", "The learned potential PET-OMat, screening and relaxations of candidate slabs, 3 runs (at most 128 atoms): from 2.4 min (1 face) to 9.4 min (14 faces) on 16 vCPUs (AMD EPYC), summing to 15 min.", "r²SCAN relaxation in a fixed cell, 6 runs (cell with vacuum): from 29 s (60 atoms, 6 k-points, 4 steps) to 2.1 min (120 atoms, 4 k-points, 7 steps) on 16 vCPUs (AMD EPYC), summing to 6.7 min.", "r²SCAN single point, 16 runs: from 10 s (40 atoms, 20 k-points) to 2.5 min (60 atoms, 81 k-points, cell with vacuum) on 16 vCPUs (AMD EPYC), summing to 13 min.", "r²SCAN single point, 2 runs (20 atoms, 40 k-points): 12 to 17 s each on 4 vCPUs (AMD EPYC).", "r²SCAN single point with band energies, 3 runs (bands at 14 k-points, cell with vacuum): from 62 s (80 atoms, 8 k-points) to 3.1 min (120 atoms, 4 k-points) on 16 vCPUs (AMD EPYC), summing to 6.8 min.", "r²SCAN single point with band energies (20 atoms, 25 k-points, bands at 1 k-point): 9 s on 4 vCPUs (AMD EPYC).", "HSE06 single point with band energies (20 atoms, 25 k-points, bands at 1 k-point): 13 s on 16 vCPUs (AMD EPYC).", "HSE06 single point, 3 runs (cell with vacuum): from 69 s (60 atoms, 4 k-points) to 1.9 min (80 atoms, 4 k-points) on 16 vCPUs (AMD EPYC), summing to 4.4 min.", "Together these used 12 vCPU-hours.", "These runs were for 4 cuts of its faces together."]}}